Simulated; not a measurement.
{"formula": "HfNi6Al", "space_group": "P4/mmm", "property": "optical response and colour of a metal", "method": {"name": "r²SCAN", "program": "dft", "known_error": "In our tests on 21 metals, its reflectance near 633 nm missed the measured one by 4 percentage points in the median, but by 19 to 28 in copper, TiN and AuAl₂, and in an earlier test by 38 in VN."}, "notes": ["The spectrum is that of independent particles, without local fields or spin–orbit coupling. The free electrons' damping isn't calculated, but taken as 0.1 eV. The transitions between bands are smeared by 0.1 eV, and their lifetimes, which would smooth peaks and dips, are left out.", "A reflectance is a flat surface's at normal incidence, and the colour is that of its mirror reflection in daylight. They and ε are means over polarisations. The film is free-standing and has that mean ε, and the sunlight is AM1.5G. The sphere is far smaller than the wavelength, and a value for a range is a mean over photon energy.", "These are the figures of the magnetic order that is given, and can change much with that order. The plasma energy and colour can be far off if the moments are false.", "The lowest plasmon is taken as the first energy at which ε₁ rises through zero with an ε₂ under 2, or under 5 if that zero is sharp. The strongest peak of energy loss can lie far higher. Over 8 eV ε₁ often grazes zero, so the plasmon can be many eV wide, and another zero could have counted. Its energy hasn't been tested against measurement."], "caution": "The crystal's structure or ground state is in some doubt; see the notes after the results.", "structure": {"cell": {"a": 3.644, "c": 7.084}, "sites": [["Hf", "1a", 0, 0, 0], ["Ni", "1c", 0.5, 0.5, 0], ["Ni", "1d", 0.5, 0.5, 0.5], ["Ni", "4i", 0, 0.5, 0.2641], ["Al", "1b", 0, 0, 0.5]], "relaxed_in": "r²SCAN", "starting_structure": "a guess, made by putting other elements into another crystal's structure, and relaxing or resizing it with learned potentials"}, "values": {"unscreened_plasma_energy_of_free_electrons_eV": 2.97, "least_unscreened_plasma_energy_over_polarisations_eV": 2.72, "polarisation_of_plasmon_and_onset": "across c", "lowest_plasmon_eV": 12.72, "interband_onset_eV": null, "reflectance_percent": {"450 nm": 57, "550 nm": 63, "633 nm": 67, "650 nm": 66}, "permittivity_at_633_nm": {"ε1": -7.2, "ε2": 37}, "interband_ε2": {"0.5 eV": 22, "0.75 eV": 32, "1 eV": 38, "1.25 eV": 43, "1.5 eV": 45, "2 eV": 34, "3 eV": 14, "5 eV": 11}, "plasmonic_quality_−ε1/ε2_at_633_nm": 0.2, "colour_CIELAB": {"L*": 83, "a*": 1, "b*": 6, "C*": 6}, "sunlight_absorbed_by_an_opaque_piece_percent": 39, "daylight_through_a_10_nm_film_percent": 17, "width_of_hyperbolic_range_eV": 0.0, "absorption_of_a_small_sphere_in_water_um2_per_um3": {"400 to 700 nm": 13, "700 to 1350 nm": 2.7}, "mean_interband_ε2_from_800_to_2500_nm": 37}, "ground_state": {"method": "r²SCAN", "program": "dft", "energy_above_hull_meV_per_atom": 7, "magnetic_order": "ferromagnetic"}, "notes_on_the_results": {"notes": ["The free electrons' plasma energy is 2.97 eV (3.1 across c and 2.7 along c). The plasmon is given for light polarised across c, where the crystal conducts best. That polarisation's ε₁ first rises through zero at 0.43 eV, but with an ε₂ of 30 that is too damped to count as a plasmon. The lowest zero that is sharp, or has little loss, is the plasmon at 12.72 eV.", "Up to 8 eV, the mean ε₂ of the transitions between bands has a local peak of 45 at 1.4 eV. For light polarised across c, the ε₂ of the transitions between bands is already over 1 at 0.3 eV, the lowest energy that is looked at, so no onset is given. A clear window, in which it stays under 1 just above the plasmon, is looked for only where the plasmon lies under 5 eV.", "The absorption of a small sphere of it in water has no strong, clear peak between 0.5 and 5 eV, but rises to 50 μm² per μm³ by 5 eV. The sphere's plasmon needs ε₁ near −3.5 and a small ε₂.", "From 3.27 eV to 4.12 eV, ε₁ is negative for one polarisation and positive for another, and that is the widest of several such stretches. But to count as hyperbolic it has to be larger in size than ε₂ in both, and no such range is 0.05 eV wide. Within that stretch it comes nearest at 3.72 eV, where ε is −1.9 + 13i across c and 1.7 + 12i along c.", "The remaining notes are on the crystal's structure and ground state.", "DFT often gives a metal weak moments that the real one lacks, so this one's may not be real."]}, "run_times": {"this_property": ["r²SCAN single point with independent-particle optics (8 atoms, 968 k-points, 484-point k-mesh for the optics, 137 bands, k·p interpolation between the k-points, spin-polarised): 2.6 min on 4 vCPUs (AMD EPYC)."]}}